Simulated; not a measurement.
{"formula": "Sc3CoC4", "space_group": "Immm", "property": "surface energy and work function", "of": {"face": "(1 0 0)", "termination": "Sc3CoC4, with Sc3CoC4 at 1.71 Å beneath it as cut"}, "method": {"name": "r²SCAN on a slab", "program": "dft", "known_error": "In our r²SCAN tests on four faces of Fe and Ni, work functions were 0.25 to 1.0 eV too low, and Fe's mean surface energy matched measurement; other magnets' are untested."}, "notes": ["Those differ slightly, which adds to the error of any difference between the runs, and can by itself fail a check.", "The surface stress is rough: in our test on one face of a metal, it went from 0.8 to 1.9 N/m with the mesh and the thickness.", "The moments are sizes, for each element's outermost atoms, however deep those lie. Each is within a sphere whose radius is about 0.4 of its atom's shortest bond, so a change in that bond at the face changes the value by that alone.", "The slab is bare and stoichiometric. A learned potential (PET-OMat) chose its cut and starting positions, from which r²SCAN relaxed it. A reconstruction may have been missed, and no other thickness was tried."], "caution": "Some of these results are doubtful; see the notes after them.", "values": {"surface_energy_J_per_m2": 2.26, "work_function_eV": 3.67, "tensile_surface_stress_averaged_over_directions_N_per_m": -0.4, "outer_atoms_move_out_from_slab_middle_A": {"C": -0.19, "Sc": -0.01, "Co": -0.26}, "moment_within_spheres_of_topmost_atoms_μB": {"Co": 1.24}, "their_moment_within_spheres_in_the_crystal_μB": {"Co": 0.59}}, "structure": {"cell": {"a": 3.429, "b": 4.324, "c": 11.922}, "sites": [["Sc", "2a", 0, 0, 0], ["Sc", "4j", 0.5, 0, 0.3118], ["Co", "2c", 0.5, 0.5, 0], ["C", "8l", 0, 0.3324, 0.3764]], "relaxed_in": "r²SCAN", "starting_structure": "a measured one from the Crystallography Open Database", "slab": {"atoms": 96, "thickness_A": 10.3, "surface_cell": {"a": 8.65, "b": 11.92, "gamma": 90.0}}}, "ground_state": {"method": "r²SCAN", "program": "dft", "energy_above_hull_meV_per_atom": 0, "magnetic_order": "antiferromagnetic"}, "notes_on_the_results": {"notes": ["The slab was started in the crystal's magnetic order, and no other was tried, but the spins of some Co atoms near a face turned over.", "The final run, on a finer mesh than the relaxation's, leaves forces of up to 0.14 eV/Å, so the moves are rough.", "The cut breaks 31.0 Sc–C (2.37 Å), 19.4 Sc–Sc (3.13 to 3.43 Å) and 15.5 Sc–Co (2.76 to 2.82 Å) bonds per nm², for the two new faces together.", "The remaining notes are on the crystal's structure and ground state.", "DFT often gives a metal weak moments that the real one lacks, so this one's may not be real."]}, "run_times": {"this_property": ["The learned potential PET-OMat, first guess at the structure, which DFT may not use (16 atoms): 7 s on 4 vCPUs (AMD EPYC).", "The learned potential PET-OMat, screening and relaxations of candidate slabs, 4 runs (at most 96 atoms): from 55 s (1 face) to 7.6 min (14 faces) on 16 vCPUs (AMD EPYC), summing to 12 min.", "r²SCAN relaxation in a fixed cell (32 atoms, 49 k-points, spin-polarised, cell with vacuum, 5 steps): 6 s on one H100 GPU.", "r²SCAN relaxation in a fixed cell, 4 runs (64 atoms, 30 k-points, spin-polarised, cell with vacuum): from 12 min (7 steps) to 15 min (6 steps) on 16 vCPUs (AMD EPYC), summing to 54 min.", "r²SCAN single point, 2 runs (spin-polarised): 6 s (32 atoms, 100 k-points, cell with vacuum) and 6 s (16 atoms, 1,100 k-points) on one H100 GPU.", "r²SCAN single point, 4 runs (spin-polarised): from 1.9 min (16 atoms, 1,260 k-points) to 14 min (64 atoms, 63 k-points, cell with vacuum) on 16 vCPUs (AMD EPYC), summing to 30 min.", "r²SCAN relaxation in a fixed cell, with its SCF unconverged (96 atoms, 20 k-points, spin-polarised, cell with vacuum): 27 min on 16 vCPUs (AMD EPYC).", "r²SCAN relaxation in a fixed cell (96 atoms, 20 k-points, spin-polarised, cell with vacuum, 6 steps): 15 min on one H100 GPU.", "r²SCAN single point, with its SCF unconverged (96 atoms, 35 k-points, spin-polarised, cell with vacuum): 61 min on 16 vCPUs (Intel Xeon).", "r²SCAN single point (96 atoms, 35 k-points, spin-polarised, cell with vacuum): 6.9 min on one H100 GPU.", "Together these used 49 vCPU-hours and 22 min of an H100.", "These runs were for 4 cuts of its faces together."]}}